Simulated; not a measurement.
{"formula": "AgGeSbO5", "space_group": "C2/c", "property": "Mössbauer parameters", "of": {"nucleus": "121Sb"}, "method": {"name": "r²SCAN", "program": "dft", "known_error": "In our tests its isomer shifts missed 16 measured ones by 0.5 mm/s on average, and its quadrupole couplings missed 83 measured ones of various elements, three of them Sb's, by 10% in the median."}, "notes": ["The parameters are for atoms at rest. Velocities are for the γ ray of 37.13 keV. The coupling is eQVzz, for the ground level's tabulated quadrupole moment Q of −543 mb (Stone, IAEA, INDC(NDS)-0833, 2021).", "The isomer shift is against InSb, from the density at the nucleus by a straight line that is fitted to the measured shifts of 16 sites. In our tests that line put InSb itself at +0.47 mm/s, and not at zero. How well it ranks similar crystals hasn't been tested.", "Spin–orbit coupling is left out, which can move the gradients at and beside Sb. In our tests it moved some heavy elements' by next to nothing, and Bi's in Bi₂Se₃ by over half.", "Where the asymmetry is near 1, the signs and Vzz's axis say little.", "The remaining notes are on the crystal's structure and ground state.", "r²SCAN puts Cu's and Ag's filled d levels too high, so such a compound's gap is typically 0.8 to 1.5 eV too narrow, and can close."], "values": {"sites": {"Sb": {"isomer_shift_mm_per_s": 8.74, "quadrupole_coupling_mm_per_s": 3.3, "Vzz_1e21_V_per_m2": 7.52, "asymmetry": 0.98}}}, "structure": {"cell": {"a": 6.84, "b": 8.999, "c": 7.301, "beta": 115.1}, "sites": [["Ag", "4e", 0, 0.3361, 0.25], ["Ge", "4e", 0, 0.6876, 0.25], ["Sb", "4a", 0, 0, 0], ["O", "4e", 0, 0.0754, 0.25], ["O", "8f", 0.1061, 0.2003, 0.6164], ["O", "8f", 0.1964, 0.4319, 0.9195]], "relaxed_in": "r²SCAN", "starting_structure": "a calculated one from the Alexandria database"}, "ground_state": {"method": "r²SCAN", "program": "dft", "energy_above_hull_meV_per_atom": 17, "magnetic_order": "none"}, "notes_on_the_results": {"notes": ["At Sb the asymmetry is so near 1 that the quadrupole coupling and Vzz have no sign.", "By Löwdin's projections, Sb's valence shell holds 0.96 s and 1.73 p electrons, of which the p orbital along the axis of Vzz holds 0.58 electrons, and the two across it 0.58 each on average. These counts move charge from anions to cations, so they compare only between sites with like neighbours, and to about 0.03 electron. In our tests an imbalance of under 0.2 electron followed the gradient poorly. In a few test crystals an s electron was worth about −19 mm/s of shift, and a p electron +1."]}, "run_times": {"this_property": ["r²SCAN single point with electric field gradients (16 atoms, 192 k-points): 7 s on 16 vCPUs (AMD EPYC).", "r²SCAN single point (16 atoms, 192 k-points): 11 s on 16 vCPUs (AMD EPYC).", "Together these used 4.8 vCPU-minutes."]}}